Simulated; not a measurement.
{"step": "CH2CC* → CH2* + C2*", "face": "hexagonal MoSi₂(10-11)", "about": "Part of a network of reactions for the thermal atomic layer deposition of MoSi2 on itself. The slab was cut from the crystal at rev-vdW-DF2's lattice (a = 4.612, c = 6.600 Å), and is 6.8 Å thick, with its lowest 45% of atoms held and Si outermost. In rev-vdW-DF2 it had the lowest surface energy, by only 0.7%, of 24 endings of 6 low-index faces that aren't polar, each in its smallest cell, at chemical potentials midway between those of the film's equilibria with its two neighbouring solids. In rev-vdW-DF2's tests of this slab with Cl, CO and an adatom, a finer k-mesh than the energies' moved an energy of adsorption by up to 0.02 eV (1.5%), a wider cell (where the site was the same) by 0.02 eV (1.3%), and more held layers by 0.03 eV (2.0%), where the percentages are of those energies' mean size. The solid MoSi2 of a cycle's reactions is the usual form, against which this one's static energy is +0.028 eV an atom in rev-vdW-DF2. The film is taken to be this form of the crystal, though it may grow in another, or be amorphous.", "method": "Plane-wave PAW DFT in our DFT code. rev-vdW-DF2 made the structures and vibrations, from starts that learned potentials proposed, and r²SCAN+rVV10, optB88-vdW and RPBE are single points on those structures. optB88-vdW is close kin to rev-vdW-DF2, so their agreement shows little, and RPBE has no dispersion, so it binds large fragments too weakly. A star marks what is adsorbed. Each fragment is alone in its cell on a clean face, where a film that grows is crowded and rough. Energies are electronic, with no zero-point energy unless they say so. The slab is Mo18Si42, with its lowest 27 atoms held, in a cell of 1.07 nm² by 22.5 Å, with a dipole correction. Its k-mesh is 2×2 shifted for structures and 3×3 for energies, which are extrapolated from a Gaussian smearing of 0.2 eV. Each energy had a search for lower electronic states. rev-vdW-DF2's also tested for a magnet, and the other methods have spin only where it found one. Wavenumbers are with the slab held still, so by the reduced mass the stretch of a bond to one of its atoms is too low, by up to about half where that atom is much the lighter. Reactants and products are each at their lowest found, and apart, from runs that aren't among those timed here. Atoms count as bonded within 1.22 times the sum of their covalent radii plus 0.1 Å, and hollows of different stacking aren't told apart.", "search": "The learned potential PET-MAD began 18 scans and 40 guesses with the bonds half made, and refined the lowest, which it also tried at 24 other places. Another learned potential climbed from 32 copies of the lowest tops. DFT tried 2 of the lowest paths, and a lower one may exist. Moves between sites and conformers are taken to be faster than the step. One calculator jumped between all these structures, which is the likely cause of any warning on its trajectory's energy.", "known_errors": ["Against 15 barriers of small molecules on Ru, Rh, Ir and NiAl, derived from measurements (three are those of functionals that match molecular beams, one of them RPBE), the mean absolute error was 0.41 eV (46% of the mean size) in rev-vdW-DF2, 0.50 (55%) in r²SCAN+rVV10, 0.35 (39%) in optB88-vdW and 0.16 (18%) in RPBE. On average rev-vdW-DF2 put the 7 from the gas 0.56 eV (77%) too low, the 5 splittings on the surface 0.29 eV (31%) too low and the 3 recombinations 0.28 eV (22%) too high. In rev-vdW-DF2, 29 differences between them of over 0.2 eV (0.87 on average) were 58% off, and 86% had the right sign. So rev-vdW-DF2 missed our pass mark (0.2 eV and 25%, with differences under 50% off and 85% right in sign). RPBE met it. Trends between faces are barely tested. No measured case had a halogen, a precursor or a large ligand, or was on Mo or a silicide.", "A random 162 steps were searched again on PET-MAD alone, about three times as hard and from another seed. In rev-vdW-DF2 its top was over 0.1 eV lower (about 14% of a typical barrier) in 24, and that much higher in 11. Only 10 of the lower ones were converged saddles that lead to the products, and those were at most 0.5 eV lower.", "As a test of the program alone, VASP made r²SCAN+rVV10 single points on the same structures for 1099 steps of smaller fragments without spin. Its barriers differed from our DFT code's by a mean 0.004 eV (0.6% of their mean size), and by at most 0.03."], "outcome": "The top is a saddle that was converged on DFT's forces, with a negative curvature along its mode. DFT relaxations from its two sides gave the structures before and after it. Those could stop at 0.05 eV/Å, so either may be a shelf and no true minimum.", "top_above_the_reactants_eV": {"rev-vdW-DF2": 0.96, "r²SCAN+rVV10": 0.96, "optB88-vdW": 0.97, "RPBE": 1.15, "range": "0.19 eV, 19% of their mean size (0.01 eV without RPBE)"}, "reaction_energy_eV": {"rev-vdW-DF2": 0.14, "r²SCAN+rVV10": 0.01, "optB88-vdW": 0.16, "RPBE": 0.23, "range": "0.22 eV, 163% of their mean size (0.15 eV without RPBE)", "signs": "too near zero to tell"}, "rates": {"about": "By transition-state theory, at kT/h over the highest in free energy of the top and the two sides, with no tunnelling, diffusion or count of equivalent paths. Where two fragments meet, a constant is per site, and is to be multiplied by both coverages. The adsorbate's atoms vibrate harmonically on a rigid slab, with imaginary modes and those under 50 cm⁻¹ raised to that, which understates the entropy of what is loosely bound.", "°C": [200, 300, 400], "forward": {"rev-vdW-DF2_zero_point_change_to_the_top_eV": -0.09, "rev-vdW-DF2_prefactor_over_the_top_at_300_°C_per_s": "3.5e+12", "log10_rate_constant_per_s": {"rev-vdW-DF2": [3.3, 4.9, 6.1], "r²SCAN+rVV10": [3.2, 4.9, 6.1], "optB88-vdW": [3.1, 4.8, 6.0], "RPBE": [1.2, 3.3, 4.7], "range": [2.1, 1.6, 1.4], "range_without_RPBE": [0.2, 0.1, 0.1]}}, "backward": {"rev-vdW-DF2_zero_point_change_to_the_top_eV": -0.04, "rev-vdW-DF2_prefactor_over_the_top_at_300_°C_per_s": "8.7e+12", "log10_rate_constant_per_s": {"rev-vdW-DF2": [4.6, 6.1, 7.2], "r²SCAN+rVV10": [3.3, 5.0, 6.2], "optB88-vdW": [4.8, 6.2, 7.3], "RPBE": [3.6, 5.3, 6.4], "range": [1.5, 1.2, 1.1], "range_without_RPBE": [1.5, 1.2, 1.1]}}}, "in_rev-vdW-DF2": {"apart": {"CH2CC*": "C to 1 Mo and 2 Si; C to 1 Si", "CH2*": "C to 2 Si", "C2*": "C to 1 Mo and 2 Si; C to 1 Mo and 1 Si"}, "along_the_path": {"before": {"eV_against_the_top_on_the_structures_mesh": -0.73, "parting_C2–C3_Å": 1.5, "bonded": "C to 1 Mo and 2 Si; C to 2 Mo; C to 1 Mo and 1 Si"}, "top": {"eV_against_the_top_on_the_structures_mesh": 0.0, "parting_C2–C3_Å": 2.15, "bonded": "C to 1 Mo and 2 Si; C to 2 Mo and 1 Si; C to 1 Mo and 1 Si"}, "after": {"eV_against_the_top_on_the_structures_mesh": -0.03, "parting_C2–C3_Å": 2.44, "bonded": "C to 1 Mo and 2 Si; C to 2 Mo and 1 Si; C to 1 Mo and 1 Si"}}, "at_the_top": {"bonds_to_the_slab_Å": {"C1–Si(s)": [1.87, 1.98], "C1–Mo(s)": [2.4], "C2–Mo(s)": [2.02, 2.13], "C2–Si(s)": [2.15], "C3–Si(s)": [1.87], "C3–Mo(s)": [2.43]}, "own_bonds_Å": {"C1–C2": 1.35, "C3–H4": 1.1, "C3–H5": 1.1}, "bader_charge_e": -2.71, "bader_charges_e": {"C1": -1.29, "C2": -0.63, "C3": -0.9, "H4": 0.05, "H5": 0.05}, "work_function_eV": {"clean": 5.07, "with_it": 4.69}, "d_band_centre_of_the_bonded_atoms_when_clean_eV": -0.19, "largest_move_of_a_slab_atom_Å": 0.86, "wavenumbers_cm-1": "106i 292 322 325 361 440 548 570 592 831 933 1314 1374 2970 3046", "structure_Å": "C1 0.00 0.00 0.36; C2 -1.21 0.41 -0.08; C3 -3.10 0.79 0.90; H4 -3.05 1.67 1.55; H5 -2.70 -0.08 1.43; Mo(s) -0.90 -1.04 -1.60; Si(s) 0.37 1.87 -0.18; Si(s) 1.42 -1.21 0.23; Mo(s) -2.23 1.80 -1.14; Si(s) -4.73 0.34 0.10"}}, "notes_on_the_results": {"doubts": ["The top moves an atom of the slab by 0.86 Å, so it doesn't simply lie on the face as that was cut."]}, "run_times": ["a search for a fragment's poses with the learned potential PET-MAD (65 atoms): 506 s on 16 vCPUs (Intel Xeon).", "a search for a step's saddles with the learned potential PET-MAD (65 atoms): 450 s on 16 vCPUs (AMD EPYC).", "rev-vdW-DF2 search for a saddle and its ends in our DFT code, with the learned potential PET-MAD choosing the steps (65 atoms): 769 s on 16 vCPUs (Intel Xeon).", "rev-vdW-DF2 relaxation of a slab in our DFT code (60 atoms): 35 s on 16 vCPUs (Intel Xeon).", "rev-vdW-DF2 single point on a slab in our DFT code, with a search for lower electronic states, 3 runs (60 to 65 atoms): 17 to 290 s each on 16 vCPUs (AMD EPYC, Intel Xeon).", "r²SCAN+rVV10 single point on a slab in our DFT code, with a search for lower electronic states, 2 runs (60 to 65 atoms): 61 to 243 s each on 16 vCPUs (AMD EPYC, Intel Xeon).", "optB88-vdW single point on a slab in our DFT code, with a search for lower electronic states, 2 runs (60 to 65 atoms): 36 to 101 s each on 16 vCPUs (Intel Xeon).", "RPBE single point on a slab in our DFT code, with a search for lower electronic states, 2 runs (60 to 65 atoms): 30 to 34 s each on 16 vCPUs (AMD EPYC, Intel Xeon).", "searches for saddles and their ends with a learned potential, and not DFT (65 atoms): 19 s on one shared H100.", "rev-vdW-DF2 force constants of an adsorbate by finite differences in our DFT code (65 atoms): 1,046 s on 16 vCPUs (Intel Xeon)."]}